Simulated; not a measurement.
{"material": "an amorphous solid of 70.1% TeO₂, 24.9% WO₃, 5.0% ZrO₂ by moles", "nominal_atomic_percent": {"O": 69.22, "Te": 21.57, "W": 7.67, "Zr": 1.54}, "how_its_cells_were_made": "The learned potential PET-MAD-S 1.6 cooled 6 melts of about 100 atoms (starting temperature 2700 to 3000 K) at 59 to 67 K/ps, with its pressure corrected to DFT's, to 45% of their starting temperature, and then to 300 K in a few ps. VASP, in r²SCAN+rVV10 without spin, then relaxed each glass's atoms and volume at 0 K. Springs kept the hot anions from pairing. So fast a quench leaves more disorder than a real glass has, and the composition may really crystallise or unmix.", "cell": "Number 1 of 6. One cell's values scatter about the glass's.", "atoms_in_the_cell": {"O": 70, "Te": 22, "W": 8, "Zr": 1}, "structure": {"method": "A learned potential's quench, last relaxed in r²SCAN+rVV10 by our DFT code.", "cubic_cell_side_angstrom": 11.625, "positions_angstrom": {"O": [[0.76, 3.15, 10.24], [1.45, 0.65, 8.74], [1.17, 9.23, 11.62], [11.09, 7.35, 1.47], [9.88, 10.63, 9.84], [1.64, 0.33, 4.3], [8.53, 2.42, 11.38], [4.83, 11.45, 1.49], [6.75, 2.74, 1.58], [3.38, 10.02, 4.04], [8.96, 1.31, 4.64], [9.18, 3.46, 2.99], [9.17, 1.96, 7.2], [1.95, 7.44, 5.89], [9.08, 7.14, 9.16], [9.79, 4.89, 0.86], [5.26, 3.22, 7.19], [6.93, 0.09, 3.04], [7.4, 11.38, 0.38], [10.72, 11.1, 5.93], [1.71, 6.57, 8.07], [10.82, 2.48, 0.97], [0.45, 0.63, 11.3], [8.14, 9.53, 2.22], [7.7, 8.99, 5.08], [2.19, 8.75, 9.34], [5.78, 7.18, 5.86], [3.06, 1.32, 11.38], [4.83, 0.54, 8.05], [8.6, 6.43, 5.54], [6.06, 9.04, 0.49], [2.94, 1.68, 2.28], [3.28, 9.07, 1.66], [1.34, 9.85, 6.69], [10.86, 0.31, 2.94], [11.3, 8.76, 8.21], [6.39, 9.82, 7.21], [1.01, 4.23, 7.8], [3.4, 10.51, 11.08], [10.16, 1.7, 9.69], [5.94, 3.04, 10.48], [6.54, 5.49, 7.82], [10.81, 5.49, 3.33], [7.8, 0.29, 8.56], [10.4, 8.28, 10.9], [4.45, 0.9, 4.58], [11.34, 5.64, 10.03], [1.95, 6.53, 2.86], [8.03, 7.18, 0.36], [8.16, 4.8, 10.23], [5.49, 7.0, 10.39], [3.88, 8.85, 7.25], [6.89, 2.5, 4.12], [2.82, 1.82, 6.55], [0.15, 2.92, 3.42], [3.68, 3.73, 4.2], [5.79, 9.18, 3.09], [0.61, 9.16, 2.73], [11.27, 6.14, 6.26], [3.76, 5.51, 6.99], [7.76, 9.2, 9.47], [9.19, 9.41, 7.33], [6.45, 5.19, 0.6], [9.87, 8.24, 3.68], [9.39, 4.93, 7.79], [4.94, 6.94, 1.72], [7.7, 3.72, 6.2], [2.28, 6.41, 0.06], [0.83, 4.52, 1.35], [3.14, 2.68, 9.27]], "Te": [[4.1, 8.36, 3.19], [2.98, 8.67, 11.21], [5.4, 5.18, 6.21], [9.78, 0.46, 8.28], [10.0, 1.15, 11.58], [3.11, 11.38, 5.34], [8.11, 1.75, 2.81], [6.53, 10.54, 8.97], [2.96, 11.61, 1.16], [9.76, 5.03, 5.87], [7.78, 4.09, 8.38], [10.94, 9.32, 6.29], [11.26, 9.26, 1.07], [7.28, 8.06, 6.71], [4.44, 2.37, 3.26], [1.36, 4.96, 9.54], [2.53, 5.33, 1.52], [0.08, 7.34, 3.39], [7.59, 1.83, 5.88], [1.63, 5.55, 6.37], [11.47, 1.17, 4.4], [8.02, 8.06, 3.41]], "W": [[7.09, 3.6, 11.62], [9.7, 8.85, 9.23], [10.79, 3.98, 2.19], [6.53, 10.58, 1.64], [2.24, 8.47, 7.53], [4.01, 2.08, 7.81], [6.18, 7.16, 0.33], [1.6, 1.54, 10.21]], "Zr": [[9.66, 6.24, 11.02]]}}, "density": {"method": "The volume that VASP's r²SCAN+rVV10 gave after the learned potential's quench.", "known_error": "It was 4% from the measured density (root mean square) in 45 oxide glasses and dense films.", "g_per_cm3": 5.8}, "thermal_conductivity": {"method": "Calculated by the harmonic theory of Allen and Feldman, in r²SCAN+rVV10 without spin, by our plane-wave PAW DFT code. That relaxed the cell's atoms again at its volume, to 0.003 eV/Å, and found its force constants by perturbation theory, at 500 eV and Γ. They were interpolated to 4×4×4 wavevectors, with the long-ranged forces of the Born charges. A mode's diffusivity sums its couplings to the others by the heat flux, and we gave that sum's delta function a Gaussian's standard deviation of 0.94 meV, which is four spacings of the lower half of the modes. The modes have Bose–Einstein statistics, and the structure is frozen at every temperature. Anharmonicity, the long free paths of sound waves, any electrons' heat and a film's interfaces are left out.", "known_error": "It usually reads low, and it failed its check on films. For about 55 bulk oxide glasses at room temperature, it gave a median 0.8 of the measured value, and 0.65 to 1.1 for eight in ten. About a quarter of those were measured as diffusivities, which we multiplied by our own heat capacities. For 19 oxide and nitride films the median was 0.8 too, but that range was 0.5 to 1.6, and it predicted the changes between one laboratory's films no better than assuming none. In–Zn and In–Ga–Zn oxides read 0.45 to 0.75, and no oxide of Hf or Zr could be checked. Other temperatures are nearly unchecked, and the cold values can be much lower still, as Si₃N₄'s was at 100 K.", "at_300_k_w_per_m_k": 0.525, "along_x_y_and_z_at_300_k_w_per_m_k": [0.516, 0.555, 0.505], "by_temperature_w_per_m_k": {"100 K": 0.298, "150 K": 0.385, "200 K": 0.446, "250 K": 0.491, "300 K": 0.525, "400 K": 0.57, "500 K": 0.596, "600 K": 0.612}}, "dielectric_response": {"method": "Perturbation theory in r²SCAN+rVV10 by our DFT code, on a shifted 2×2×2 mesh, with the ions' part from the harmonic modes at Γ. One soft mode can dominate that part in a cell.", "known_error": "These weren't themselves checked against measurements. In 356 oxide cells both constants were a median 2% above those of a method in VASP, whose static constant erred by about 25% against measured oxides. That one was 1.6 to 1.8 times too high for five of nine films with much La or Zr, and only 0.4 to 0.6 of the four highest measured constants, those of Nb₂O₅, SrTa₂O₆, LaLuO₃ and a bismuth borate.", "electronic_dielectric_constant": 4.48, "static_dielectric_constant": 29.5, "mean_born_charges_e": {"O": -2.24, "Te": 4.6, "W": 6.17, "Zr": 6.19}}, "run_times": ["r²SCAN+rVV10 relaxation, perturbation theory with a field and Allen–Feldman sums in our DFT code (101 atoms): 810 s on 16 vCPUs (AMD EPYC)."]}